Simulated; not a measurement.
{"film": "amorphous InGaZnO₄", "defect": "one added H", "method": "Plane-wave PAW DFT in VASP 6.6.1, with the potentials In_d, Ga_d_GW, Zn, O and H, at 450 eV, in a periodic amorphous cell of about 72 metal atoms, made self-consistent at the one k-point (¼, ¼, ¼). Each run begins with a rough one in PBEsol, which in a charged cell gives a BRMIX warning, as it starts from neutral atoms. Every run is a single point at a structure that r²SCAN relaxed in our DFT code, in a cell that a learned potential had quenched. A defect's structure is a minimum from a search about one site. It needn't be the lowest there, nor its charge the stable one. The cell has one defect for about 100 O, and a uniform background cancels any charge. Its O are matched to the perfect film's by the least movement, which also names any vacant site, and a distance from the defect is from the nearest of that site and its H. The O K edge is the absorption of X-rays by one O's 1s electron, in the dipole approximation, as the mean of three polarisations. The cell is made self-consistent, without spin, with a whole 1s electron or half of one taken from that O and from the cell, in the meta-GGA r²SCAN or LAK. With that density held, the empty levels are found at four special k-points. A line's energy is its level, plus the cost in total energy of the whole hole in the same functional, plus one constant for each method, which puts crystalline ZnO's highest peak at 537.6 eV, the median of seven published spectra, which span 1.1 eV. Lines are Gaussians, 1 eV wide at half height, and there are no vibrations or excitations of a second electron. Everything is for 528 to 548 eV. The edge is where the cross-section first reaches 0.25 Mb, the mean energy is weighted by it, and a peak is a maximum that stands out by 3% of the highest. An initial-state shift is the depth of r²SCAN's 1s level with no hole, less the mean in the perfect cell. For that, the levels of the half of the atoms that lie furthest from the defect are aligned with the perfect cell's. The O is the hydroxyl's, or at a vacancy the one within 4 Å whose level the vacancy changes most, up or down. It's compared with the O at the same site of the perfect film. A film's spectrum would be the mean over all its O. The initial-state shifts aren't corrected for the charged defect's periodic images or background. In, Ga and Zn count as bonded to O within 2.65, 2.35 and 2.5 Å, and to H within 2.45, 2.2 and 2.25, and H to O within 1.3.", "film's_making": "The film is modelled by 8 cubic, periodic and stoichiometric cells of 168 atoms, with no surface and no hydrogen of their own. A learned potential cooled each from a melt, at 10 K/ps from 1,900 to 700 K, at no pressure. r²SCAN relaxed the cells to zero pressure, though a cube keeps a shear stress of about 1 GPa, and aged them: it put a vacancy (neutral, and +2) or a proton at each O, or a hydride beside each metal atom, relaxed, undid that and relaxed again, and kept any form that was over 0.04 eV lower with no O–O or metal–metal bond. A wider search can still find lower ones. A sputtered or ALD film isn't made so, and its structure may differ.", "known_errors": "At three sites in r²SCAN with a whole hole, a 3×3×3 mesh in place of the four k-points changed the cross-section by 1% on average, and moved the edge and peaks by at most 0.1 eV, though a faint peak can come or go. No larger cell was tried, and no second code has repeated a spectrum.", "lab_check": "Six measured peaks of crystalline β-Ga₂O₃, In₂O₃ and Mg(OH)₂ were compared with our nearest ones. On the scale that we had fixed beforehand, from the highest peaks of ZnO and MgO, r²SCAN's with a whole hole were 1.0 eV off on average, or 30% of the peaks' spacing, which misses our bar of 15%. That matched different peaks of MgO, so after seeing the spectra we set the scale here on ZnO alone. On it the miss is 0.5 eV (15%) with a whole hole in either functional, which is no fresh test. Half a hole does as well on the oxides, but gives no separate first peak in the hydroxide. The heights weren't checked, and we found no measured spectrum of a film like these or of a defect.", "series": "O K edges: added H atoms in amorphous InGaZnO₄", "cell": {"name": "cell 5, site 74", "atoms_with_no_defect": "In24 Ga24 Zn24 O96", "side_Å": 12.84, "film's_density_g/cm³": 5.84}, "charge": "+1", "hydrogen_is": "a hydroxyl", "atoms_within_4_Å_of_the_defect_or_described_below,_by_their_numbers_in_this_cell,_xyz_in_Å": "H 168: 0.00 0.00 0.00; O 74: 0.48 -0.17 -0.86; O 133: -0.89 0.27 1.35; Zn 49: 0.34 1.87 1.31; Zn 50: -0.70 0.79 -2.16; Zn 59: 2.40 0.54 -0.51; In 22: 0.54 -2.32 -0.88; In 10: -2.68 -0.01 0.09; Ga 26: -0.89 -1.47 2.07; O 132: 0.55 -2.32 1.28; O 107: 1.66 2.32 0.00; O 91: -2.00 1.84 -1.01; O 142: -2.25 -0.68 -1.78; O 130: 3.15 -0.46 1.05; O 128: 2.53 -1.87 -1.45; O 127: 1.50 1.26 2.88; O 144: -2.66 -1.67 1.54; O 90: -1.47 -3.18 -0.56; O 108: 0.37 2.35 -2.82; O 141: -1.20 3.02 1.83; Ga 29: -2.38 2.93 0.43; O 139: -0.30 -2.50 -2.92; Ga 45: 1.36 3.25 -1.58; In 5: 2.37 -0.76 2.96; Ga 36: -2.09 -2.41 -2.31", "O": "atom 74", "is": "a hydroxyl's O", "neighbours_(and_how_many_O_each_metal_has)": "Zn at 2.00 Å (5 O), Zn at 2.07 Å (4 O), In at 2.16 Å (6 O); H at 0.994 Å", "from_the_defect_Å": 0.99, "in_the_perfect_film": "Zn at 1.93 Å (5 O), Zn at 1.99 Å (4 O), In at 2.09 Å (6 O), Zn at 2.33 Å (5 O)", "moved_from_there_Å": 0.24, "initial-state_shift_in_r²SCAN_eV": 0.61, "of_which_the_change_from_the_perfect_film_eV": 1.28, "absorption_in_the_perfect_film": {"cross-section_in_Mb_at_every_0.5_eV_from_528_eV": {"r²SCAN, whole hole": "0.00 0.00 0.00 0.00 0.01 0.04 0.09 0.18 0.32 0.50 0.65 0.74 0.85 1.02 1.00 0.86 0.84 0.84 0.77 0.72 0.77 0.74 0.63 0.55 0.44 0.39 0.43 0.47 0.45 0.43 0.44 0.42 0.39 0.36 0.34 0.32 0.31 0.31 0.31 0.33 0.36", "r²SCAN, half a hole": "0.00 0.00 0.00 0.01 0.04 0.07 0.13 0.21 0.35 0.51 0.60 0.66 0.81 1.01 0.99 0.94 1.01 1.03 0.94 0.92 0.93 0.90 0.86 0.71 0.58 0.58 0.60 0.58 0.55 0.55 0.53 0.49 0.47 0.44 0.40 0.38 0.37 0.36 0.37 0.40 0.39", "LAK, whole hole": "0.00 0.00 0.00 0.00 0.02 0.05 0.10 0.19 0.33 0.51 0.65 0.77 0.88 1.01 0.96 0.82 0.80 0.80 0.73 0.68 0.73 0.69 0.61 0.53 0.43 0.38 0.41 0.45 0.44 0.43 0.43 0.41 0.38 0.36 0.34 0.31 0.31 0.31 0.31 0.33 0.35"}, "peaks_in_eV_(and_Mb)": {"r²SCAN, whole hole": "534.7 (1.05), 538.1 (0.78), 541.6 (0.47)", "r²SCAN, half a hole": "534.7 (1.03), 536.3 (1.04), 541.0 (0.60)", "LAK, whole hole": "534.6 (1.02), 538.1 (0.73), 541.6 (0.45)"}, "edge_eV": {"r²SCAN, whole hole": 531.78, "r²SCAN, half a hole": 531.66, "LAK, whole hole": 531.74}, "mean_energy_eV": {"r²SCAN, whole hole": 538.42, "r²SCAN, half a hole": 538.66, "LAK, whole hole": 538.38}}, "absorption_with_the_defect": {"cross-section_in_Mb_at_every_0.5_eV_from_528_eV": {"r²SCAN, whole hole": "0.00 0.00 0.00 0.00 0.00 0.00 0.00 0.00 0.01 0.03 0.07 0.14 0.26 0.44 0.64 0.80 0.92 1.07 1.09 1.08 1.12 1.09 1.11 1.27 1.29 1.11 0.87 0.68 0.55 0.48 0.42 0.38 0.36 0.35 0.36 0.34 0.31 0.26 0.24 0.24 0.24", "r²SCAN, half a hole": "0.00 0.00 0.00 0.00 0.00 0.00 0.00 0.01 0.02 0.05 0.09 0.15 0.25 0.39 0.51 0.59 0.71 0.84 0.90 1.01 1.07 1.00 0.94 1.01 1.14 1.34 1.47 1.32 1.15 0.93 0.72 0.60 0.53 0.50 0.47 0.45 0.38 0.33 0.30 0.29 0.29", "LAK, whole hole": "0.00 0.00 0.00 0.00 0.00 0.00 0.00 0.00 0.01 0.03 0.06 0.13 0.23 0.40 0.60 0.79 0.94 1.07 1.11 1.07 1.10 1.11 1.11 1.24 1.26 1.08 0.85 0.67 0.54 0.47 0.41 0.37 0.36 0.35 0.35 0.34 0.32 0.28 0.24 0.24 0.24"}, "peaks_in_eV_(and_Mb)": {"r²SCAN, whole hole": "538.0 (1.12), 539.8 (1.31)", "r²SCAN, half a hole": "537.9 (1.07), 540.9 (1.47)", "LAK, whole hole": "536.8 (1.11), 539.8 (1.28)"}, "edge_eV": {"r²SCAN, whole hole": 533.96, "r²SCAN, half a hole": 534.0, "LAK, whole hole": 534.07}, "mean_energy_eV": {"r²SCAN, whole hole": 539.52, "r²SCAN, half a hole": 540.23, "LAK, whole hole": 539.54}}, "change_from_the_perfect_film_eV": {"edge": {"r²SCAN, whole hole": 2.18, "r²SCAN, half a hole": 2.34, "LAK, whole hole": 2.33}, "mean energy": {"r²SCAN, whole hole": 1.1, "r²SCAN, half a hole": 1.58, "LAK, whole hole": 1.17}}, "run_times": ["r²SCAN ground state, with core levels and field gradients, in VASP, 2 runs (168 to 169 atoms): 502 to 635 s each on 16 vCPUs (AMD EPYC).", "r²SCAN single point with a core hole, and its absorption at that density, in VASP, 2 runs (168 to 169 atoms): 2,408 to 3,022 s each on 16 vCPUs (AMD EPYC, Intel Xeon).", "r²SCAN single point with half a core hole, and its absorption at that density, in VASP, 2 runs (168 to 169 atoms): 1,435 to 3,337 s each on 16 vCPUs (AMD EPYC, Intel Xeon).", "LAK single point with a core hole, and its absorption at that density, in VASP, 2 runs (168 to 169 atoms): 2,216 to 2,820 s each on 16 vCPUs (AMD EPYC).", "LAK ground state, with core levels and field gradients, in VASP, 2 runs (168 to 169 atoms): 606 to 1,200 s each on 16 vCPUs (AMD EPYC)."]}